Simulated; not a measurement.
{"formula": "K5In3F14", "space_group": "P4/mnc", "property": "Bader charges", "method": {"name": "r²SCAN, with Bader's analysis of the density", "program": "our DFT code", "known_error": "In our tests on over 100 crystals, our DFT code's and VASP's mean charges of an element differed by 0.01 e in the median, and by about 0.3 e at most, in perchlorates, where our DFT code's match a calculation with all the electrons."}, "notes": ["A Bader charge is not an oxidation state: in a salt it's usually smaller, and in an alloy it also counts how the atoms share the space.", "Our own script averages the atoms' charges, and gives any maximum of the density on a bond between two like atoms of a non-metal or metalloid to those atoms.", "The remaining notes are on the crystal's structure and ground state.", "The gap of a halide in r²SCAN is typically 25 to 35% too narrow, by our tests."], "values": {"mean_charges_e": {"K": 0.91, "In": 2.19, "F": -0.79}, "mean_basin_volumes_Å3": {"K": 20.1, "In": 11.2, "F": 16.9}}, "structure": {"cell": {"a": 7.885, "c": 11.924}, "sites": [["K", "2a", 0, 0, 0], ["K", "8g", 0.2133, 0.7133, 0.25], ["In", "2b", 0, 0, 0.5], ["In", "4c", 0, 0.5, 0], ["F", "4e", 0, 0, 0.3273], ["F", "8h", 0.2526, 0.5945, 0], ["F", "16i", 0.0489, 0.3185, 0.1198]], "relaxed_in": "r²SCAN", "starting_structure": "a measured one from the Crystallography Open Database"}, "ground_state": {"method": "r²SCAN", "program": "our DFT code", "energy_above_hull_meV_per_atom": 3, "magnetic_order": "none"}, "run_times": {"this_property": ["Our DFT code, r²SCAN single point with Bader charges (44 atoms, 64 k-points): 24 s on 16 vCPUs (AMD EPYC)."]}}